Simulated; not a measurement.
{"formula": "Li3Pu3TaS8", "space_group": "R-3m", "property": "magnetic ground state among collinear orders", "method": {"name": "r²SCAN", "program": "dft", "known_error": "On compounds of Ce, Yb and the actinides in our tests, it told rightly whether a magnet has a net moment or is an antiferromagnet in 29 of 41, and gave moments to 30 of 43 that have no magnetic order."}, "notes": ["The moments are spins alone, and a site's is that within a sphere whose radius is about 0.4 of its atom's shortest bond.", "A label such as S1 counts that element's sites, in the structure's order.", "The values with spin–orbit coupling rest on a further run, with no atom moved and the spins started along c. All the others leave it out. A small change in an actinide's spin doesn't show that the coupling matters little.", "The polarisation is averaged over about 0.1 eV.", "A partly filled 5f shell has several states in r²SCAN, and a calculation can end in one that is up to 0.1 eV per atom above the lowest, with another gap and another ranking of the magnetic orders.", "The moments on plutonium are the spins alone, without the orbital moment, which opposes the spin and is usually as large or larger. The real moments on plutonium, and their order, may be quite different, or they may vanish. With five 5f electrons plutonium's real moment is about 1 μB at most, and with six it is zero, so a larger spin here doesn't mean a larger real moment.", "r²SCAN can give a metal moments that are too large, or that the real one lacks, and can choose the wrong order."], "caution": "Some of these results are doubtful; see the notes after them.", "structure": {"cell": {"a": 7.865, "c": 18.339}, "sites": [["Li", "9d", 0.5, 0, 0.5], ["Pu", "9e", 0.5, 0, 0], ["Ta", "3a", 0, 0, 0], ["S", "6c", 0, 0, 0.2467], ["S", "18h", 0.1495, 0.8505, 0.0787]], "relaxed_in": "r²SCAN", "starting_structure": "a calculated one from the Alexandria database"}, "values": {"magnetic_order": "ferromagnetic", "kind_of_order_is_decided_in_this_method": false, "net_moment_μB_per_formula_unit": 16.0, "magnetisation_T": 0.57, "site_moments_μB": {"Pu": 4.78, "Ta": 0.39, "S1": -0.06, "S2": -0.04}, "spin_polarisation_at_fermi_level_percent": 100, "whole_band_gap_of_the_insulating_spin_eV": 2.45, "with_spin_orbit": {"sizes_of_spin_moments_μB": {"Pu": 4.57, "Ta": 0.4}, "net_spin_moment_μB_per_formula_unit": 15.5}, "without_it_on_the_same_k_points": {"sizes_of_spin_moments_μB": {"Pu": 4.78, "Ta": 0.38}, "net_spin_moment_μB_per_formula_unit": 16.0}, "list_of_orders": [{"order": "parallel spins", "energy_meV_per_magnetic_atom": 0}, {"order": "spins opposed in none of the Pu–Pu pairs at 3.93 Å and all at 6.52 Å", "energy_meV_per_magnetic_atom": 3.2}, {"order": "spins opposed in 1/3 of the Pu–Pu pairs at 3.93 Å and 1/6 at 6.52 Å", "energy_meV_per_magnetic_atom": 15.6}, {"order": "spins opposed in 2/3 of the Pu–Pu pairs at 3.93 Å and 2/3 at 6.52 Å", "energy_meV_per_magnetic_atom": 19.1}]}, "ground_state": {"method": "r²SCAN", "program": "dft", "energy_above_hull_meV_per_atom": 62}, "notes_on_the_results": {"notes": ["By their coarse meshes of k-points, the list's energies can be several meV off.", "The magnetic order is undecided, since the lowest states are too close to rank with confidence. One of them has opposed spins and no net moment, and the values are for another.", "This is the lowest state found from 14 collinear starts. The list's distances and energies, per Pu or Ta atom, are from rougher runs with fewer k-points, on the structure relaxed from parallel spins. With the full k-points, and relaxed only where that promised a gain, the best other state lies 2.2 meV per Pu or Ta atom higher. The list leaves out further states, from +22 up.", "The Ta ions lie on a symmetry axis and, by a rough count from the net moment, may have their d level partly filled. Uniform strains that split it led to no clearly lower state, but no run started from a Jahn–Teller distortion that alternates from ion to ion. So r²SCAN could have missed a gap that needs such a distortion, or an order of the orbitals or charges.", "It is a half-metal, with its gap in the minority spin. r²SCAN puts the filled 5f levels of plutonium too high and the empty ones too low, which can close a gap, and then makes its magnetic order and spin polarisation unreliable.", "Spin–orbit coupling takes the ground state's density of states at the Fermi level from 0.48 to 0.35 per eV per atom."]}}